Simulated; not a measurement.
{"subject": "A step of wet etching: the Si–P bond of SiH₂(OH)–PH₂, attacked in water by H₂O₂ with HCl, as an oxidant, with 3 further water molecules", "context": "The cluster is a free molecule that stands for one site of phosphorus-doped silicon, with no lattice to hold it. The etchant is met in the SC-2 clean. Clusters and etchants are crossed systematically, so this needn't be a workable etch, and one step's rate isn't a film's etch rate.", "cluster_smiles": "O[SiH2:1][PH2:2]", "etchant_smiles": "[OH:3][OH:4].Cl", "numbered_atoms": "1 is the centre, 2 leaves it, and 3 or an atom like it attacks, and parts from 4. Protons on N, O, S and halogens are free to move, so the names are of the starting forms.", "total_charge": 0, "method": {"search": "A learned potential (OrbMol-v2), with a correction for the solvent that we fitted to DFT, searched at random for the complexes, intermediates and saddles, with protons passing directly or by way of the other molecules. It kept only paths on which the named etchant breaks the named bond, though a water may bind the centre too, and which leave the cluster's other bonds whole. So an attack by another of the molecules, on another bond or on a capping group may be faster. Most of that search ran on a quicker network that we taught to copy the potential, which then refined the lowest. A further search sought only a 1,2-shift, in which the oxidant's O binds one end of the bond, and the other end moves on to it as the oxidant splits. All structures are closed shells, so no path by way of radicals, or of the solid's own electrons and holes, was searched.", "structures_and_vibrations": "B3LYP-D4 in PySCF, in a C-PCM continuum of water with SMD's radii (but at least 2 Å for metals), then converged the lowest candidates, followed each saddle downhill to both its ends by relaxations in short steps, and gave the vibrations, by differences of its forces. Its basis is def2-SVP on H to F, and def2-TZVP on heavier atoms without the main groups' f functions, with diffuse functions on N, chalcogens and halogens. Every structure, vibration and energy here is from DFT or beyond. ", "energies": "Final energies are single points by PySCF, in the def2-TZVPD basis with density fitting, in SMD's continuum of water at 25 °C, with SMD18's radii for Br and I and at least 2 Å for each metal. Elements past Kr have def2's scalar-relativistic core potentials, and there is no other relativity, no spin–orbit coupling and no counterpoise correction. The second continuum is C-PCM, with 1.2 times the van der Waals radii (1.32 Å for H, and at least 2.4 Å for metals) and no surface tensions. The values in a vacuum are on the same structures. There most ions with two or more negative charges don't bind their last electrons, which only the basis holds in. CCSD(T) is a composite estimate of its basis limit in a vacuum, with ωB97M-V's solvation energy added: Hartree–Fock in quadruple zeta, MP2's correlation extrapolated from triple and quadruple zeta (both by PySCF), and Psi4's DLPNO-CCSD(T) less its local MP2 in triple zeta, with its normal cut-offs, but for a tight one on pairs and looser ones on triples. The bases are jun-cc-pV(n+d)Z for H, B to F and Al to Cl, cc-pwCVnZ for the d block, and aug-cc-pwCVnZ less its highest diffuse shell for the heavier p block, with core potentials from Cu on. The d block's outer cores and the heavier p block's d shells are correlated, and other cores are frozen. On 14 small reactions of ours, the local approximation was 0.014 eV (0.6% of their mean size) from canonical CCSD(T) on average, and at most 0.04 eV (3%), and bound every complex a little too weakly.", "charges_and_bond_orders": "Charges, Wiberg's bond orders (both in intrinsic atomic orbitals) and frontier levels are ωB97M-V's in SMD. Atoms are numbered by their lines in that point's own structure, and angles are in degrees.", "free_energies": "A free energy adds to each method's energy the zero-point and thermal terms of a rigid rotor and harmonic oscillator, with Grimme's free-rotor entropy for soft modes, at 1 mol/L. Each state is the lowest arrangement that was found for it, with no symmetry number or entropy of conformers, so values are for one bond. Changes of conformer and of hydrogen bonds, the moves of protons away from an intermediate's centre or within the reactants' and products' complexes, and a metal's uptake of water are all taken to be fast.", "barriers_and_rates": "The barrier is the largest rise in free energy along the path, from the separate reactants, their complex, or any intermediate that is reached before that rise's top. B3LYP-D4, with estimated thermal terms, judges which minima off the path are so reached. But where such a minimum seemed deep enough to raise the barrier, and its way in lay within about 30 kJ/mol of that top, ωB97M-V at 25 °C settles it for all methods. Every method's barrier is along the path that is lowest by ωB97M-V, which needn't be its own lowest. Rates are Eyring's, with no tunnelling or recrossing. The continuum is that of pure water at 25 °C at every temperature, which is a rough stand-in for a hot or concentrated bath, and its own entropy is counted in the energy. Bringing molecules together costs a gas's entropy here, so a barrier from the separate reactants probably grows too fast with temperature, by roughly 15 kJ/mol in 100 K, and these rates give no reliable activation energy."}, "known_errors": "These calculations missed their check against measurements, in every method. On 31 measured rates of molecules in water, ωB97M-V's barriers are 13 kJ/mol (17%) off on average, which is over a hundredfold in rate. It orders 49 of 53 clearly different pairs of molecules' rates rightly, but its differences are about as far off as the measured ones are large. Against 19 etch rates of Si, Ge and their compounds, each taken as one site's barrier, it's 27 kJ/mol (30%) off, and orders only 16 of 21 clear pairs rightly, so it doesn't predict selectivities. Its 22 activation energies are 30 kJ/mol (51%) too low on average. No molecule tested an oxidation, fluoride's attack on Si, or any bond of Si or Ge but Si–O, and nothing tested HfO₂, ZrO₂, a low-k film or any III–V compound but AlN. In our oxidations by peroxides, ωB97M-V is on average 14 kJ/mol (about 12% of the barrier) above CCSD(T) at 100 highest saddles whose O–O is over 1.7 Å, by up to 49, but on average level with it at 292 shorter ones. So a barrier with a long O–O is probably too high, and its choice between two mechanisms with unlike O–O lengths is unreliable. The products' complex is the lowest oxidised form that was found, which may lie further steps beyond the last saddle. In our own tests, three new searches in place of the one, with an earlier and less thorough way of following them up, moved 102 barriers by 4 kJ/mol (6%) on average, 13 of them by over 10, and by at most 26. Converging and vibrating the structures again in a triple-zeta basis on every atom moved 21 smaller cases' barriers by 1.2 kJ/mol (1.4%) on average, and by at most 4. The forces leave out the grid's response. Adding it, on a finer grid, moved 34 structures' free energies by 0.3 kJ/mol on average (0.4% of a typical barrier), and by at most 3.", "separate_reactants": {"about": "The zero of every level is the cluster alone at 1 mol/L, and the etchant together with its waters at 1 mol/L, each in the continuum. That leaves out the coming together of Cl⁻, H₃O⁺ and H₂O₂ from a dilute bath, whose free energy is +42 kJ/mol by ωB97M-V at 1 mol/L, from three waters round each.", "cluster": {"centre": "Si2", "centre's_charge": 1.01, "centre's_neighbours": [{"atoms": "Si2–P3", "group": "PH₂, which leaves", "length_ang": 2.26, "bond_order": 0.98, "charge": -0.17}, {"atoms": "Si2–O1", "group": "OH", "length_ang": 1.663, "bond_order": 0.74, "charge": -0.91, "hydrogen_bonds_accepted": 0, "angle_from_the_leaving_atom": 115}, {"atoms": "Si2–H5", "group": "H", "length_ang": 1.486, "bond_order": 0.89, "charge": -0.18, "angle_from_the_leaving_atom": 107}, {"atoms": "Si2–H6", "group": "H", "length_ang": 1.48, "bond_order": 0.92, "charge": -0.16, "angle_from_the_leaving_atom": 109}], "highest_filled_eV": -9.436, "lowest_empty_eV": 1.012}, "etchant_with_its_waters": {"molecules": "H₂O₂ + Cl⁻ + H₃O⁺ + 2 H₂O", "highest_filled_eV": -9.955}}, "mechanism": "oxidation in several steps", "lowest_path_found": [{"point": "the reactants' complex", "molecules": "SiH₅PO + H₂O₂ + Cl⁻ + H₃O⁺ + 2 H₂O", "free_energy_at_25_C_kJ_per_mol": {"ωB97M-V": 19.7, "PBE0-D3(BJ)": 13.2, "r²SCAN-D4": 15.0, "LC-ωPBE-D3(BJ)": 17.8, "CCSD(T)": 19.0, "ωB97M-V in C-PCM": 16.9}, "energy_without_thermal_terms_by_ωB97M-V_kJ_per_mol": -32.2, "centre": "Si2", "centre's_charge": 0.99, "centre's_neighbours": [{"atoms": "Si2–P3", "group": "PH₂, which leaves", "length_ang": 2.268, "bond_order": 0.95, "charge": -0.17}, {"atoms": "Si2–O1", "group": "OH", "length_ang": 1.668, "bond_order": 0.72, "charge": -0.88, "hydrogen_bonds_accepted": 1, "angle_from_the_leaving_atom": 110}, {"atoms": "Si2–H11", "group": "H", "length_ang": 1.483, "bond_order": 0.91, "charge": -0.16, "angle_from_the_leaving_atom": 108}, {"atoms": "Si2–H12", "group": "H", "length_ang": 1.479, "bond_order": 0.92, "charge": -0.16, "angle_from_the_leaving_atom": 113}]}, {"point": "saddle 1", "what": "Between the two ends of its descents, Si2–O5 forms, H16 moves from O5 to O9 and H18 moves from O7 to O1.", "unstable_mode_per_cm": "512i", "that_mode_mostly_changes": ["O7–H18", "O1–H18"], "free_energy_at_25_C_kJ_per_mol": {"ωB97M-V": 57.0, "PBE0-D3(BJ)": 56.8, "r²SCAN-D4": 56.6, "LC-ωPBE-D3(BJ)": 54.5, "CCSD(T)": 63.3, "ωB97M-V in C-PCM": 53.8}, "energy_without_thermal_terms_by_ωB97M-V_kJ_per_mol": 16.6, "centre": "Si2", "centre's_charge": 0.95, "centre's_neighbours": [{"atoms": "Si2–P3", "group": "PH₂, which leaves", "length_ang": 2.268, "bond_order": 0.97, "charge": -0.15}, {"atoms": "Si2–O1", "group": "OH₂", "length_ang": 1.791, "bond_order": 0.52, "charge": -0.76, "hydrogen_bonds_accepted": 0, "angle_from_the_leaving_atom": 98}, {"atoms": "Si2–O5", "group": "OH(O)", "length_ang": 2.212, "bond_order": 0.24, "charge": -0.38, "hydrogen_bonds_accepted": 0, "angle_from_the_leaving_atom": 90}, {"atoms": "Si2–H11", "group": "H", "length_ang": 1.473, "bond_order": 0.91, "charge": -0.15, "angle_from_the_leaving_atom": 119}, {"atoms": "Si2–H12", "group": "H", "length_ang": 1.47, "bond_order": 0.9, "charge": -0.15, "angle_from_the_leaving_atom": 118}], "other_changing_bonds": [{"atoms": "O1–H18", "length_ang": 1.184, "bond_order": 0.44}, {"atoms": "O5–H16", "length_ang": 1.037, "bond_order": 0.64}, {"atoms": "O7–H18", "length_ang": 1.235, "bond_order": 0.39}, {"atoms": "O9–H16", "length_ang": 1.52, "bond_order": 0.2}]}, {"point": "intermediate 1", "what": "an adduct", "molecules": "SiH₇PO₃ + Cl⁻ + H₃O⁺ + 2 H₂O", "free_energy_at_25_C_kJ_per_mol": {"ωB97M-V": 47.5, "PBE0-D3(BJ)": 45.1, "r²SCAN-D4": 46.4, "LC-ωPBE-D3(BJ)": 45.8, "CCSD(T)": 49.7, "ωB97M-V in C-PCM": 48.7}, "energy_without_thermal_terms_by_ωB97M-V_kJ_per_mol": -2.9, "centre": "Si2", "centre's_charge": 0.98, "centre's_neighbours": [{"atoms": "Si2–P3", "group": "PH₂, which leaves", "length_ang": 2.268, "bond_order": 0.94, "charge": -0.14}, {"atoms": "Si2–O1", "group": "OH₂", "length_ang": 2.418, "bond_order": 0.17, "charge": -0.75, "hydrogen_bonds_accepted": 0, "angle_from_the_leaving_atom": 83}, {"atoms": "Si2–O5", "group": "O(O)", "length_ang": 1.731, "bond_order": 0.61, "charge": -0.56, "hydrogen_bonds_accepted": 0, "angle_from_the_leaving_atom": 104}, {"atoms": "Si2–H11", "group": "H", "length_ang": 1.474, "bond_order": 0.9, "charge": -0.17, "angle_from_the_leaving_atom": 117}, {"atoms": "Si2–H12", "group": "H", "length_ang": 1.474, "bond_order": 0.91, "charge": -0.16, "angle_from_the_leaving_atom": 115}]}, {"point": "saddle 2", "what": "Between the two ends of its descents, P3–O4 forms, Si2–P3 breaks, O4–O5 breaks and H10 moves from O1 to O5.", "unstable_mode_per_cm": "415i", "that_mode_mostly_changes": ["O4–O5", "P3–O4"], "free_energy_at_25_C_kJ_per_mol": {"ωB97M-V": 98.8, "PBE0-D3(BJ)": 82.2, "r²SCAN-D4": 52.2, "LC-ωPBE-D3(BJ)": 113.5, "CCSD(T)": 87.0, "ωB97M-V in C-PCM": 98.6}, "energy_without_thermal_terms_by_ωB97M-V_kJ_per_mol": 47.2, "centre": "Si2", "centre's_charge": 1.08, "centre's_neighbours": [{"atoms": "Si2–P3", "group": "PH₂, which leaves", "length_ang": 2.383, "bond_order": 0.71, "charge": -0.19}, {"atoms": "Si2–O1", "group": "OH₂", "length_ang": 1.904, "bond_order": 0.4, "charge": -0.71, "hydrogen_bonds_accepted": 0, "angle_from_the_leaving_atom": 171}, {"atoms": "Si2–O4", "group": "O(O)", "length_ang": 1.701, "bond_order": 0.66, "charge": -0.56, "hydrogen_bonds_accepted": 0, "angle_from_the_leaving_atom": 80}, {"atoms": "Si2–H11", "group": "H", "length_ang": 1.484, "bond_order": 0.86, "charge": -0.2, "angle_from_the_leaving_atom": 92}, {"atoms": "Si2–H12", "group": "H", "length_ang": 1.478, "bond_order": 0.88, "charge": -0.19, "angle_from_the_leaving_atom": 96}], "other_changing_bonds": [{"atoms": "P3–O4", "length_ang": 2.665, "bond_order": 0.15}, {"atoms": "O4–O5", "length_ang": 1.634, "bond_order": 0.82}]}, {"point": "the products' complex", "molecules": "SiH₄O₂ + H₃PO + Cl⁻ + H₃O⁺ + 2 H₂O", "free_energy_at_25_C_kJ_per_mol": {"ωB97M-V": -409.0, "PBE0-D3(BJ)": -399.3, "r²SCAN-D4": -414.1, "LC-ωPBE-D3(BJ)": -415.1, "CCSD(T)": -422.9, "ωB97M-V in C-PCM": -412.0}, "energy_without_thermal_terms_by_ωB97M-V_kJ_per_mol": -466.1, "centre": "Si2", "centre's_charge": 1.38, "centre's_neighbours": [{"atoms": "Si2–P3", "group": "PH₃(O), which leaves", "length_ang": 4.249, "bond_order": 0, "charge": 1.26}, {"atoms": "Si2–O1", "group": "OH", "length_ang": 1.654, "bond_order": 0.75, "charge": -0.91, "hydrogen_bonds_accepted": 1}, {"atoms": "Si2–O5", "group": "OH", "length_ang": 1.645, "bond_order": 0.77, "charge": -0.93, "hydrogen_bonds_accepted": 0}, {"atoms": "Si2–H11", "group": "H", "length_ang": 1.475, "bond_order": 0.89, "charge": -0.19}, {"atoms": "Si2–H12", "group": "H", "length_ang": 1.483, "bond_order": 0.86, "charge": -0.22}]}], "barrier": {"at_25_C_kJ_per_mol": {"ωB97M-V": 98.8, "PBE0-D3(BJ)": 82.2, "r²SCAN-D4": 56.6, "LC-ωPBE-D3(BJ)": 113.5, "CCSD(T)": 87.0, "ωB97M-V in C-PCM": 98.6}, "range_over_the_methods_kJ_per_mol": 56.9, "that_range_as_percent_of_ωB97M-V's_barrier": 58, "by_ωB97M-V_it_runs": "from the separate reactants to saddle 2", "its_parts_by_ωB97M-V_kJ_per_mol": {"energy_in_a_vacuum": 56.4, "the_continuum": -9.3, "zero_point_energy": 1.5, "thermal_enthalpy": 0.2, "minus_T_times_entropy": 49.9}, "the_same_rise_by_the_structures'_B3LYP-D4_kJ_per_mol": 79.8}, "rates": [{"celsius": 25, "barrier_by_ωB97M-V_kJ_per_mol": 98.8, "log10_of_the_rate_per_second_with_1_mol_per_L_of_etchant_with_its_parts_together": {"ωB97M-V": -4.5, "PBE0-D3(BJ)": -1.6, "r²SCAN-D4": 2.9, "LC-ωPBE-D3(BJ)": -7.1, "CCSD(T)": -2.4, "ωB97M-V in C-PCM": -4.5}}, {"celsius": 80, "barrier_by_ωB97M-V_kJ_per_mol": 108.4, "log10_of_the_rate_per_second_with_1_mol_per_L_of_etchant_with_its_parts_together": {"ωB97M-V": -3.2, "PBE0-D3(BJ)": -0.7, "r²SCAN-D4": 3.2, "LC-ωPBE-D3(BJ)": -5.4, "CCSD(T)": -1.4, "ωB97M-V in C-PCM": -3.1}}], "another_path": {"mechanism": "oxidation in several steps", "points": ["the reactants' complex", {"point": "saddle 3", "what": "Between the two ends of its descents, P3–O5 forms, O4–O5 breaks, H15 moves from O7 to O4 and H16 moves from O5 to O4.", "unstable_mode_per_cm": "530i", "that_mode_mostly_changes": ["O4–O5", "P3–O5"], "free_energy_at_25_C_kJ_per_mol": {"ωB97M-V": 100.6, "PBE0-D3(BJ)": 82.0, "r²SCAN-D4": 57.0, "LC-ωPBE-D3(BJ)": 115.6, "CCSD(T)": 91.0, "ωB97M-V in C-PCM": 90.5}, "energy_without_thermal_terms_by_ωB97M-V_kJ_per_mol": 61.2, "centre": "Si2", "centre's_charge": 1.04, "centre's_neighbours": [{"atoms": "Si2–P3", "group": "PH₂, which leaves", "length_ang": 2.271, "bond_order": 0.91, "charge": -0.06}, {"atoms": "Si2–O1", "group": "OH", "length_ang": 1.642, "bond_order": 0.79, "charge": -0.93, "hydrogen_bonds_accepted": 0, "angle_from_the_leaving_atom": 110}, {"atoms": "Si2–H11", "group": "H", "length_ang": 1.484, "bond_order": 0.9, "charge": -0.18, "angle_from_the_leaving_atom": 106}, {"atoms": "Si2–H12", "group": "H", "length_ang": 1.48, "bond_order": 0.91, "charge": -0.16, "angle_from_the_leaving_atom": 111}], "other_changing_bonds": [{"atoms": "P3–O5", "length_ang": 2.469, "bond_order": 0.22}, {"atoms": "O4–O5", "length_ang": 1.64, "bond_order": 0.79}, {"atoms": "O4–H15", "length_ang": 1.05, "bond_order": 0.6}, {"atoms": "O7–H15", "length_ang": 1.47, "bond_order": 0.23}], "other_imaginary_modes_counted_as_real_per_cm": ["6i"]}, {"point": "intermediate 2", "what": "an intermediate with the bond whole, after the oxidant has split", "molecules": "SiH₅PO₂ + H₃O⁺ + Cl⁻ + 3 H₂O", "free_energy_at_25_C_kJ_per_mol": {"ωB97M-V": -313.1, "PBE0-D3(BJ)": -322.1, "r²SCAN-D4": -325.3, "LC-ωPBE-D3(BJ)": -328.3, "CCSD(T)": -327.0, "ωB97M-V in C-PCM": -318.2}, "energy_without_thermal_terms_by_ωB97M-V_kJ_per_mol": -372.2, "centre": "Si2", "centre's_charge": 0.99, "centre's_neighbours": [{"atoms": "Si2–P3", "group": "PH₂(O), which leaves", "length_ang": 2.294, "bond_order": 0.82, "charge": 1.0}, {"atoms": "Si2–O1", "group": "OH", "length_ang": 1.641, "bond_order": 0.78, "charge": -0.9, "hydrogen_bonds_accepted": 1, "angle_from_the_leaving_atom": 109}, {"atoms": "Si2–H11", "group": "H", "length_ang": 1.48, "bond_order": 0.91, "charge": -0.15, "angle_from_the_leaving_atom": 104}, {"atoms": "Si2–H12", "group": "H", "length_ang": 1.478, "bond_order": 0.92, "charge": -0.15, "angle_from_the_leaving_atom": 107}]}, {"point": "saddle 4", "what": "Between the two ends of its descents, Si2–Cl6 forms and H21 moves from O9 to O8.", "unstable_mode_per_cm": "468i", "that_mode_mostly_changes": ["O9–H21", "O8–H21"], "free_energy_at_25_C_kJ_per_mol": {"ωB97M-V": -298.4, "PBE0-D3(BJ)": -305.9, "r²SCAN-D4": -309.3, "LC-ωPBE-D3(BJ)": -314.5, "CCSD(T)": -306.7, "ωB97M-V in C-PCM": -306.6}, "energy_without_thermal_terms_by_ωB97M-V_kJ_per_mol": -350.0, "centre": "Si2", "centre's_charge": 0.91, "centre's_neighbours": [{"atoms": "Si2–P3", "group": "PH₂(O), which leaves", "length_ang": 2.291, "bond_order": 0.82, "charge": 0.97}, {"atoms": "Si2–O1", "group": "OH", "length_ang": 1.696, "bond_order": 0.64, "charge": -0.89, "hydrogen_bonds_accepted": 1, "angle_from_the_leaving_atom": 102}, {"atoms": "Si2–Cl6", "group": "Cl", "length_ang": 2.762, "bond_order": 0.24, "charge": -0.77, "hydrogen_bonds_accepted": 0, "angle_from_the_leaving_atom": 73}, {"atoms": "Si2–H11", "group": "H", "length_ang": 1.473, "bond_order": 0.91, "charge": -0.16, "angle_from_the_leaving_atom": 112}, {"atoms": "Si2–H12", "group": "H", "length_ang": 1.469, "bond_order": 0.93, "charge": -0.14, "angle_from_the_leaving_atom": 116}], "other_changing_bonds": [{"atoms": "O8–H21", "length_ang": 1.186, "bond_order": 0.44}, {"atoms": "O9–H21", "length_ang": 1.231, "bond_order": 0.4}]}, {"point": "intermediate 3", "what": "an adduct, after the oxidant has split", "molecules": "SiH₅PO₂Cl⁻ + H₃O⁺ + 3 H₂O", "free_energy_at_25_C_kJ_per_mol": {"ωB97M-V": -305.4, "PBE0-D3(BJ)": -310.6, "r²SCAN-D4": -311.9, "LC-ωPBE-D3(BJ)": -318.6, "CCSD(T)": -315.4, "ωB97M-V in C-PCM": -314.7}, "energy_without_thermal_terms_by_ωB97M-V_kJ_per_mol": -356.0, "centre": "Si2", "centre's_charge": 0.99, "centre's_neighbours": [{"atoms": "Si2–P3", "group": "PH₂(O), which leaves", "length_ang": 2.419, "bond_order": 0.62, "charge": 0.86}, {"atoms": "Si2–O1", "group": "OH", "length_ang": 1.685, "bond_order": 0.69, "charge": -0.87, "hydrogen_bonds_accepted": 1, "angle_from_the_leaving_atom": 90}, {"atoms": "Si2–Cl6", "group": "Cl", "length_ang": 2.347, "bond_order": 0.5, "charge": -0.6, "hydrogen_bonds_accepted": 0, "angle_from_the_leaving_atom": 177}, {"atoms": "Si2–H11", "group": "H", "length_ang": 1.48, "bond_order": 0.86, "charge": -0.18, "angle_from_the_leaving_atom": 88}, {"atoms": "Si2–H12", "group": "H", "length_ang": 1.476, "bond_order": 0.87, "charge": -0.18, "angle_from_the_leaving_atom": 91}]}, {"point": "saddle 5", "what": "Between the two ends of its descents, Si2–P3 breaks and H19 moves from O4 to O5.", "unstable_mode_per_cm": "425i", "that_mode_mostly_changes": ["O5–H19", "O4–H19"], "free_energy_at_25_C_kJ_per_mol": {"ωB97M-V": -314.0, "PBE0-D3(BJ)": -318.0, "r²SCAN-D4": -319.5, "LC-ωPBE-D3(BJ)": -326.6, "CCSD(T)": -322.9, "ωB97M-V in C-PCM": -324.7}, "energy_without_thermal_terms_by_ωB97M-V_kJ_per_mol": -357.6, "note": "By ωB97M-V, with the thermal terms, it lies under a neighbouring minimum, and so is no barrier from that side.", "centre": "Si2", "centre's_charge": 1.01, "centre's_neighbours": [{"atoms": "Si2–P3", "group": "PH₂(O), which leaves", "length_ang": 2.451, "bond_order": 0.58, "charge": 0.83}, {"atoms": "Si2–O1", "group": "OH", "length_ang": 1.681, "bond_order": 0.69, "charge": -0.88, "hydrogen_bonds_accepted": 1, "angle_from_the_leaving_atom": 89}, {"atoms": "Si2–Cl6", "group": "Cl", "length_ang": 2.315, "bond_order": 0.53, "charge": -0.58, "hydrogen_bonds_accepted": 0, "angle_from_the_leaving_atom": 178}, {"atoms": "Si2–H11", "group": "H", "length_ang": 1.479, "bond_order": 0.86, "charge": -0.18, "angle_from_the_leaving_atom": 87}, {"atoms": "Si2–H12", "group": "H", "length_ang": 1.476, "bond_order": 0.87, "charge": -0.18, "angle_from_the_leaving_atom": 90}], "other_changing_bonds": [{"atoms": "O4–H19", "length_ang": 1.15, "bond_order": 0.48}, {"atoms": "O5–H19", "length_ang": 1.278, "bond_order": 0.36}], "other_imaginary_modes_counted_as_real_per_cm": ["19i"]}, "the products' complex"], "barrier_at_25_C_kJ_per_mol": {"ωB97M-V": 100.6, "PBE0-D3(BJ)": 82.0, "r²SCAN-D4": 57.0, "LC-ωPBE-D3(BJ)": 115.6, "CCSD(T)": 91.0, "ωB97M-V in C-PCM": 90.5}}, "a_third_path": {"mechanism": "oxidation in several steps", "points": ["the reactants' complex", {"point": "saddle 6", "what": "Between the two ends of its descents, P3–O5 forms, O4–O5 breaks and H15 moves from O7 to O4.", "unstable_mode_per_cm": "570i", "that_mode_mostly_changes": ["O4–O5", "P3–O5", "O4–H15"], "free_energy_at_25_C_kJ_per_mol": {"ωB97M-V": 104.3, "PBE0-D3(BJ)": 79.7, "r²SCAN-D4": 48.4, "LC-ωPBE-D3(BJ)": 120.0, "CCSD(T)": 88.0, "ωB97M-V in C-PCM": 98.4}, "energy_without_thermal_terms_by_ωB97M-V_kJ_per_mol": 56.4, "centre": "Si2", "centre's_charge": 1.01, "centre's_neighbours": [{"atoms": "Si2–P3", "group": "PH₂(O), which leaves", "length_ang": 2.268, "bond_order": 0.92, "charge": 0.01}, {"atoms": "Si2–O1", "group": "OH", "length_ang": 1.656, "bond_order": 0.75, "charge": -0.89, "hydrogen_bonds_accepted": 1, "angle_from_the_leaving_atom": 109}, {"atoms": "Si2–H11", "group": "H", "length_ang": 1.479, "bond_order": 0.91, "charge": -0.16, "angle_from_the_leaving_atom": 112}, {"atoms": "Si2–H12", "group": "H", "length_ang": 1.482, "bond_order": 0.91, "charge": -0.16, "angle_from_the_leaving_atom": 107}], "other_changing_bonds": [{"atoms": "P3–O5", "length_ang": 2.32, "bond_order": 0.29}, {"atoms": "O4–O5", "length_ang": 1.704, "bond_order": 0.73}, {"atoms": "O4–H15", "length_ang": 1.419, "bond_order": 0.25}, {"atoms": "O7–H15", "length_ang": 1.069, "bond_order": 0.58}]}, {"point": "intermediate 4", "what": "an intermediate with the bond whole, after the oxidant has split", "molecules": "SiH₆PO₂⁺ + Cl⁻ + 4 H₂O", "free_energy_at_25_C_kJ_per_mol": {"ωB97M-V": -326.0, "PBE0-D3(BJ)": -324.2, "r²SCAN-D4": -324.1, "LC-ωPBE-D3(BJ)": -337.2, "CCSD(T)": -336.6, "ωB97M-V in C-PCM": -335.5}, "energy_without_thermal_terms_by_ωB97M-V_kJ_per_mol": -378.4, "centre": "Si2", "centre's_charge": 1.0, "centre's_neighbours": [{"atoms": "Si2–P3", "group": "PH₂(O), which leaves", "length_ang": 2.299, "bond_order": 0.79, "charge": 0.89}, {"atoms": "Si2–O1", "group": "OH", "length_ang": 1.64, "bond_order": 0.77, "charge": -0.94, "hydrogen_bonds_accepted": 0, "angle_from_the_leaving_atom": 106}, {"atoms": "Si2–H11", "group": "H", "length_ang": 1.473, "bond_order": 0.9, "charge": -0.16, "angle_from_the_leaving_atom": 107}, {"atoms": "Si2–H12", "group": "H", "length_ang": 1.469, "bond_order": 0.92, "charge": -0.14, "angle_from_the_leaving_atom": 108}]}, {"point": "saddle 7", "what": "Between the two ends of its descents, H16 moves from O5 to O7.", "unstable_mode_per_cm": "685i", "that_mode_mostly_changes": ["O7–H16", "O5–H16"], "free_energy_at_25_C_kJ_per_mol": {"ωB97M-V": -321.7, "PBE0-D3(BJ)": -321.7, "r²SCAN-D4": -324.1, "LC-ωPBE-D3(BJ)": -336.4, "CCSD(T)": -331.7, "ωB97M-V in C-PCM": -328.5}, "energy_without_thermal_terms_by_ωB97M-V_kJ_per_mol": -358.4, "note": "By ωB97M-V, with the thermal terms, it lies under a neighbouring minimum, and so is no barrier from that side.", "centre": "Si2", "centre's_charge": 0.96, "centre's_neighbours": [{"atoms": "Si2–P3", "group": "PH₂(O), which leaves", "length_ang": 2.29, "bond_order": 0.81, "charge": 0.94}, {"atoms": "Si2–O1", "group": "OH", "length_ang": 1.668, "bond_order": 0.71, "charge": -0.92, "hydrogen_bonds_accepted": 0, "angle_from_the_leaving_atom": 104}, {"atoms": "Si2–H11", "group": "H", "length_ang": 1.465, "bond_order": 0.93, "charge": -0.14, "angle_from_the_leaving_atom": 113}, {"atoms": "Si2–H12", "group": "H", "length_ang": 1.474, "bond_order": 0.91, "charge": -0.16, "angle_from_the_leaving_atom": 109}], "other_changing_bonds": [{"atoms": "O5–H16", "length_ang": 1.2, "bond_order": 0.43}, {"atoms": "O7–H16", "length_ang": 1.216, "bond_order": 0.41}], "other_imaginary_modes_counted_as_real_per_cm": ["8i"]}, "intermediate 2", "saddle 4", "intermediate 3", "saddle 5", "the products' complex"], "barrier_at_25_C_kJ_per_mol": {"ωB97M-V": 104.3, "PBE0-D3(BJ)": 79.7, "r²SCAN-D4": 48.4, "LC-ωPBE-D3(BJ)": 120.0, "CCSD(T)": 88.0, "ωB97M-V in C-PCM": 98.4}}, "net_reaction": {"about": "That bond's reaction with the neutral reagent, between separate molecules in the continuum with no explicit water, each at 1 mol/L but for water, which is pure. The path's own products may differ from these, as by taking up water. Against eight measured equilibria, ωB97M-V's net reactions are 28 kJ/mol (109%) too favourable for the four in which HF replaces a borate's OH, and 6 (47%) off on average for the rest.", "smiles": "OO + O[SiH2]P >> O + O[SiH2]OP", "free_energy_at_25_C_kJ_per_mol": {"ωB97M-V": -398.9, "PBE0-D3(BJ)": -376.8, "r²SCAN-D4": -383.6, "LC-ωPBE-D3(BJ)": -389.7, "CCSD(T)": -404.4, "ωB97M-V in C-PCM": -402.4}, "energy_without_thermal_terms_by_ωB97M-V_kJ_per_mol": -413.6}, "other_saddles_or_held_points": {"about": "These are the structures' own B3LYP-D4 energies, with no thermal terms, above the reactants' complex. None is on the paths above.", "list": [{"between": ["the products' complex", "an adduct, after the oxidant has split"], "is_a_saddle": true, "energy_kJ_per_mol": -325.8, "changing_bonds_ang": ["Si–P 2.87"]}, {"between": ["the reactants' complex", "an adduct"], "is_a_saddle": true, "energy_kJ_per_mol": 53.1, "changing_bonds_ang": ["O–H 1.15", "Si–O 2.14", "O–H 1.27"]}]}, "starts_in_the_search": 9648, "series": ["SiH₂(OH) bound to a dopant, in which what changes is the group that leaves", "SiH₂(OH)–PH₂ with each etchant"], "structures_ang": {"the separate cluster": ["O -0.618 0.122 1.534", "Si -0.725 0.323 -0.113", "P 1.170 -0.097 -1.269", "H -0.340 -0.743 1.875", "H -1.784 -0.552 -0.681", "H -1.094 1.745 -0.291", "H 2.025 0.583 -0.359", "H 1.367 -1.383 -0.695"], "the reactants' complex": ["O -0.361 1.217 1.167", "Si -1.528 2.124 0.392", "P -1.865 1.345 -1.711", "O 1.663 1.616 -1.261", "O 1.974 0.918 -0.043", "Cl -1.380 -1.547 1.982", "O 1.566 -2.596 1.791", "O 1.734 -1.636 -0.572", "O -0.756 -1.867 -1.084", "H -0.643 0.308 1.466", "H -2.811 2.015 1.129", "H -1.022 3.514 0.414", "H -3.126 1.977 -1.879", "H -1.110 2.337 -2.386", "H 2.122 2.466 -1.137", "H 1.595 -3.565 1.841", "H 1.131 1.042 0.491", "H 0.625 -2.350 1.974", "H 1.894 -0.649 -0.414", "H 1.749 -2.072 0.363", "H -1.113 -1.058 -1.500", "H 0.745 -1.716 -0.871", "H -1.082 -1.823 -0.152"], "saddle 1": ["O 0.649 2.157 1.681", "Si 0.282 1.547 0.037", "P 1.654 -0.259 0.071", "O -0.022 0.595 -3.079", "O -0.664 0.794 -1.815", "Cl -2.001 -1.277 2.063", "O -0.448 0.905 3.434", "O 0.187 -3.266 -1.704", "O -1.747 -1.405 -1.103", "H 1.566 2.384 1.916", "H 0.668 2.718 -0.769", "H -1.139 1.350 0.358", "H 2.044 -0.223 -1.295", "H 2.776 0.490 0.519", "H 0.766 0.058 -2.867", "H -1.132 -0.104 -1.591", "H 0.399 -3.224 -2.650", "H 0.127 1.573 2.570", "H -1.090 1.465 3.904", "H -0.984 0.168 2.993", "H 0.999 -2.973 -1.261", "H -1.073 -2.104 -1.293", "H -1.817 -1.369 -0.118"], "intermediate 1": ["O -0.251 -1.798 -1.133", "Si -2.057 -0.716 0.056", "P -0.534 -0.677 1.737", "O -4.068 -0.540 1.722", "O -3.383 0.206 0.681", "Cl 1.672 -0.070 -2.896", "O 3.394 0.050 -0.312", "O 1.687 1.512 0.857", "O 0.530 2.313 -1.251", "H 0.306 -2.446 -0.673", "H -2.659 -2.023 -0.265", "H -1.777 0.214 -1.053", "H -0.238 -2.060 1.797", "H -1.441 -0.650 2.826", "H -3.813 -0.053 2.527", "H 2.442 0.925 0.439", "H 1.057 0.876 1.295", "H 0.374 -1.237 -1.653", "H 2.961 -0.030 -1.200", "H 4.246 0.485 -0.475", "H 1.170 1.897 0.036", "H 0.816 1.594 -1.870", "H -0.436 2.229 -1.192"], "saddle 2": ["O 0.128 -1.892 0.609", "Si -1.240 -1.365 -0.605", "P -2.731 -0.388 -2.186", "O -0.130 -0.607 -1.647", "O 1.451 -0.792 -1.277", "Cl 2.975 1.064 2.468", "O 0.318 -0.505 2.757", "O 1.751 1.506 -0.187", "O -0.638 2.305 0.318", "H 1.009 -1.855 0.177", "H -1.941 -0.716 0.530", "H -1.611 -2.769 -0.881", "H -2.382 0.986 -2.101", "H -2.135 -0.613 -3.453", "H -1.026 1.776 1.036", "H 1.796 -0.932 -2.178", "H 1.157 0.023 2.715", "H -0.394 0.152 2.810", "H 0.199 -1.333 1.471", "H 1.695 0.597 -0.660", "H 2.199 1.359 0.719", "H 0.789 1.816 -0.001", "H -1.240 2.182 -0.435"], "the products' complex": ["O -1.647 -0.859 1.290", "Si -0.934 -2.281 1.745", "P 1.507 1.175 1.351", "O -1.785 -0.452 -1.502", "O -0.283 -3.075 0.459", "Cl 1.294 -1.292 -1.553", "O 1.140 1.696 -2.509", "O -0.990 1.929 -1.094", "O -0.002 1.309 1.224", "H 2.031 1.912 2.426", "H -1.983 -3.170 2.278", "H 0.106 -1.971 2.757", "H 2.204 1.621 0.218", "H 1.938 -0.143 1.561", "H 1.893 2.209 -2.173", "H 0.294 -2.560 -0.157", "H 1.326 0.761 -2.250", "H -1.952 -0.704 -0.566", "H -0.884 -0.815 -1.672", "H -0.145 1.957 -1.681", "H -0.636 1.794 -0.152", "H -1.413 1.007 -1.317", "H -1.080 -0.046 1.317"], "saddle 3": ["O 1.832 -0.865 -1.977", "Si 0.821 -2.159 -1.976", "P -1.339 -1.462 -2.070", "O -1.823 1.485 0.751", "O -1.634 0.294 -0.360", "Cl 1.396 -1.055 2.636", "O 0.285 2.741 0.190", "O -1.412 0.145 2.847", "O 2.050 0.695 0.208", "H 1.894 -0.287 -1.169", "H 0.930 -2.968 -0.737", "H 1.163 -2.971 -3.165", "H -1.988 -2.723 -2.064", "H -1.460 -1.177 -3.453", "H -0.958 2.043 0.549", "H -2.553 0.317 -0.693", "H 2.977 0.970 0.297", "H 0.531 3.390 0.868", "H 0.993 2.042 0.214", "H -1.432 0.700 3.643", "H -0.493 -0.242 2.814", "H 1.865 0.134 1.011", "H -1.646 0.951 1.636"], "intermediate 2": ["O -0.679 -1.313 -1.087", "Si -0.212 -0.150 -2.146", "P -1.030 1.868 -1.421", "O 1.059 1.261 1.547", "O -0.496 2.406 -0.099", "Cl 1.394 -2.743 0.573", "O -0.172 -0.750 2.497", "O 2.933 -0.027 0.318", "O -2.451 -0.662 0.986", "H 0.013 -1.798 -0.549", "H -0.860 -0.339 -3.463", "H 1.258 -0.023 -2.241", "H -0.812 2.762 -2.493", "H -2.436 1.741 -1.419", "H 0.531 0.472 1.973", "H 0.435 1.714 0.866", "H -3.127 -1.338 1.145", "H -1.060 -0.739 2.057", "H 0.313 -1.471 2.034", "H 3.004 0.204 -0.622", "H 2.542 -0.935 0.331", "H -1.970 -0.963 0.185", "H 1.822 0.823 1.026"], "saddle 4": ["O -0.780 -1.350 0.774", "Si 0.341 -0.909 1.968", "P 2.026 0.010 0.718", "O 0.366 1.652 -2.138", "O 1.855 -0.120 -0.804", "Cl 2.224 0.068 3.736", "O 0.298 -2.208 -1.541", "O -2.674 0.275 0.144", "O -1.498 2.296 -0.459", "H -0.449 -1.802 -0.049", "H 0.763 -2.168 2.605", "H -0.467 0.038 2.749", "H 2.162 1.359 1.095", "H 3.239 -0.565 1.134", "H 0.930 0.982 -1.662", "H -3.162 -0.084 -0.616", "H -0.783 2.065 -1.149", "H 0.790 -3.043 -1.527", "H -1.949 -0.405 0.381", "H -2.088 2.951 -0.867", "H -2.126 1.275 -0.180", "H 0.976 -1.499 -1.404", "H 0.006 1.184 -2.907"], "intermediate 3": ["O -0.568 0.762 2.278", "Si -0.095 2.356 2.009", "P 0.516 1.779 -0.260", "O -1.733 -0.626 0.316", "O -0.462 0.932 -1.140", "Cl -0.587 2.901 4.238", "O 0.584 -0.646 -3.061", "O -0.717 -2.950 0.120", "O 1.437 -2.672 -1.465", "H -0.860 0.589 3.189", "H 1.304 2.794 2.208", "H -1.096 3.331 1.529", "H 0.799 2.988 -0.942", "H 1.802 1.183 -0.310", "H -1.413 -0.243 1.182", "H -1.337 -1.580 0.234", "H 0.204 -0.010 -2.400", "H 1.275 -0.148 -3.524", "H -1.233 0.000 -0.389", "H -1.310 -3.579 -0.319", "H 0.089 -2.883 -0.466", "H 2.201 -2.360 -0.958", "H 1.200 -1.920 -2.069"], "saddle 5": ["O -0.536 0.796 2.327", "Si -0.122 2.403 2.062", "P 0.511 1.799 -0.227", "O -1.724 -0.610 0.323", "O -0.453 0.895 -1.089", "Cl -0.628 2.973 4.248", "O 0.620 -0.636 -3.066", "O -0.720 -2.987 0.099", "O 1.410 -2.754 -1.550", "H -0.819 0.607 3.238", "H 1.270 2.877 2.226", "H -1.141 3.329 1.533", "H 0.731 2.984 -0.967", "H 1.810 1.237 -0.305", "H -1.426 -0.259 1.201", "H -1.346 -1.554 0.237", "H 0.235 -0.021 -2.391", "H 1.327 -0.130 -3.494", "H -1.148 0.075 -0.399", "H -1.329 -3.613 -0.322", "H 0.069 -2.935 -0.506", "H 2.209 -2.509 -1.060", "H 1.201 -1.968 -2.118"], "saddle 6": ["O 2.033 -0.321 -0.483", "Si 1.880 1.153 -1.221", "P 0.100 2.242 -0.330", "O -2.542 -0.374 1.173", "O -1.547 0.831 0.492", "Cl 0.222 -2.628 -1.388", "O -0.711 -2.033 1.446", "O 1.382 -0.734 2.182", "O -1.828 -0.302 -1.925", "H 1.468 -1.073 -0.808", "H 3.142 1.884 -0.976", "H 1.611 1.007 -2.670", "H 0.646 2.672 0.900", "H 0.194 3.467 -1.044", "H -1.519 -1.338 1.364", "H -1.667 0.471 -0.439", "H -1.197 -1.055 -1.861", "H 0.100 -1.514 1.808", "H -0.455 -2.297 0.512", "H 1.162 0.115 2.597", "H 1.730 -0.504 1.288", "H -1.476 0.257 -2.636", "H -2.727 0.074 2.017"], "intermediate 4": ["O 0.985 0.168 -2.406", "Si 1.819 0.165 -0.993", "P 0.767 1.678 0.381", "O -2.321 0.317 -0.330", "O -0.575 2.244 -0.294", "Cl 3.117 0.708 1.655", "O -1.149 -1.620 1.079", "O -1.473 -0.844 -2.665", "O 1.011 -1.356 2.745", "H 0.072 -0.229 -2.493", "H 1.763 -1.146 -0.325", "H 3.153 0.688 -1.317", "H 0.390 1.177 1.630", "H 1.506 2.842 0.593", "H -3.218 0.481 -0.002", "H -1.317 1.551 -0.336", "H 1.704 -0.718 2.454", "H -0.864 -2.293 0.442", "H -1.919 -0.379 0.265", "H -1.944 -0.418 -1.910", "H -1.899 -0.496 -3.463", "H 0.751 -1.052 3.629", "H -0.362 -1.469 1.661"], "saddle 7": ["O -2.254 1.957 -0.002", "Si -0.709 2.481 0.345", "P 0.169 0.774 1.595", "O -0.265 -4.137 0.188", "O -0.868 -0.369 1.846", "Cl 2.093 2.943 0.940", "O -1.330 -1.696 -0.119", "O 0.013 -0.393 -1.996", "O 2.412 0.838 -1.410", "H -2.887 1.846 0.724", "H -0.101 2.605 -0.982", "H -0.784 3.691 1.182", "H 1.318 0.225 1.012", "H 0.582 1.250 2.846", "H -0.932 -4.841 0.235", "H -1.116 -1.046 0.886", "H 2.363 1.535 -0.715", "H -0.941 -2.607 -0.003", "H -0.806 -1.246 -0.850", "H 0.873 0.040 -1.764", "H 0.203 -0.932 -2.779", "H 2.737 1.299 -2.199", "H 0.230 -4.213 1.020"]}, "run_times": ["search by a learned potential (OrbMol-v2) plus a model of solvation, 4 runs (15 to 23 atoms): 177 to 1,100 s each on 16 vCPUs (AMD EPYC, Intel Xeon).", "convergence of saddles, with the descents to their ends, by B3LYP-D4 in C-PCM water, in PySCF, 8 runs (23 atoms): 171 to 1,055 s each on 8 vCPUs (AMD EPYC, Intel Xeon).", "relaxation of the lowest candidates by B3LYP-D4 in C-PCM water, in PySCF, 8 runs (23 atoms): 90 to 400 s each on 8 vCPUs (AMD EPYC, Intel Xeon).", "search by a learned potential (OrbMol-v2) plus a model of solvation (23 atoms): 262 s on 32 vCPUs (Intel Xeon).", "vibrations by B3LYP-D4 in C-PCM water, in PySCF, 14 runs (23 atoms): 361 to 1,016 s each on 16 vCPUs (AMD EPYC, Intel Xeon).", "def2-TZVPD single points in PySCF, in four functionals in SMD water, and in ωB97M-V also in C-PCM and a vacuum, 20 runs (3 to 23 atoms): 18 to 941 s each on 4 vCPUs (AMD EPYC, Intel Xeon).", "search by a learned potential (OrbMol-v2) plus a model of solvation, 4 runs (3 to 9 atoms): 10 to 128 s each on 4 vCPUs (AMD EPYC).", "relaxation of the lowest candidates by B3LYP-D4 in C-PCM water, in PySCF, 6 runs (3 to 15 atoms): 17 to 277 s each on 4 vCPUs (AMD EPYC, Intel Xeon).", "vibrations by B3LYP-D4 in C-PCM water, in PySCF, 6 runs (3 to 15 atoms): 7 to 371 s each on 4 vCPUs (AMD EPYC, Intel Xeon)."]}